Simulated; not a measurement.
{"formula": "La2Cu2O2TeS", "space_group": "P4mm", "property": "Raman spectrum", "method": {"name": "harmonic modes at Γ, from force constants, Born charges and Raman tensors by perturbation theory in r²SCAN, with Placzek's formula for a powder's areas at 532 nm and 300 K, off resonance", "program": "The DFT code, with our own scripts for the modes, their symmetries and their areas", "known_error": "In our tests on 40 insulators, half of 110 measured Raman lines were met within 1.4%, and nine in ten within 7%; the line of largest area was the one that is measured strongest in 8 of 10 crystals (whose spectra we took from memory), and no efficiency was set against a measured one."}, "notes": ["Strongest means of largest area. Widths aren't calculated, and a narrow line may stand taller.", "Only a few kinds of bond are examined in naming a mode's motion, so it may also stretch others.", "Copper's filled 3d levels lie too high in r²SCAN, which often makes the gap far too narrow, so the electrons' response may be several times too large.", "Stability away from Γ wasn't calculated.", "The values leave out spin–orbit coupling.", "The remaining notes are on the crystal's structure and ground state.", "r²SCAN puts Cu's and Ag's filled d levels too high, so such a compound's gap is typically 0.6 to 1.1 eV too narrow, and can close.", "With spin–orbit coupling a gap in r²SCAN is usually too narrow, so it needn't be nearer the real one than the gap without."], "caution": "Some of these results are doubtful; see the notes after them.", "structure": {"cell": {"a": 4.075, "c": 9.011}, "sites": [["La", "1a", 0, 0, 0], ["La", "1b", 0.5, 0.5, 0.2725], ["Cu", "2c", 0.5, 0, 0.6798], ["O", "2c", 0.5, 0, 0.1371], ["Te", "1a", 0, 0, 0.488], ["S", "1b", 0.5, 0.5, 0.8194]], "relaxed_in": "r²SCAN", "starting_structure": "a calculated one from the Open Quantum Materials Database"}, "values": {"lines_allowed_by_symmetry": 14, "strongest_line_cm-1": 100, "strongest_line_percent_of_area": 28, "strongest_line_efficiency_1e-9_per_cm_per_sr": 580, "total_efficiency_1e-9_per_cm_per_sr": 2100, "lines": [{"frequency_cm-1": 38, "symmetry": "E", "area_percent_of_strongest": null, "kinetic_energy_and_motion": "Cu 77%"}, {"frequency_cm-1": 62, "symmetry": "E", "area_percent_of_strongest": 12, "kinetic_energy_and_motion": "La 41%, Cu 41%"}, {"frequency_cm-1": 90, "symmetry": "A1", "area_percent_of_strongest": 7, "kinetic_energy_and_motion": "La 46%, Te 25%, Cu 24%"}, {"frequency_cm-1": 100, "symmetry": "B1", "area_percent_of_strongest": 100, "kinetic_energy_and_motion": "Cu 100%"}, {"frequency_cm-1": 109, "symmetry": "E", "area_percent_of_strongest": 1, "kinetic_energy_and_motion": "Cu 35%, Te 34%, La 28%"}, {"frequency_cm-1": 124, "symmetry": "E", "area_percent_of_strongest": "<1", "kinetic_energy_and_motion": "La 74%, Te 17%"}, {"frequency_cm-1": 136, "symmetry": "A1", "area_percent_of_strongest": 3, "kinetic_energy_and_motion": "Cu 51%, Te 45%"}, {"frequency_cm-1": 191, "symmetry": "E", "area_percent_of_strongest": 26, "kinetic_energy_and_motion": "S 76%, Cu 18%; stretches Cu–S"}, {"frequency_cm-1": 191, "symmetry": "A1", "area_percent_of_strongest": 13, "kinetic_energy_and_motion": "La 86%"}, {"frequency_cm-1": 230, "symmetry": "A1", "area_percent_of_strongest": 53, "kinetic_energy_and_motion": "S 77%; stretches Cu–S"}, {"frequency_cm-1": 300, "symmetry": "B1", "area_percent_of_strongest": 78, "kinetic_energy_and_motion": "O 100%; stretches La–O"}, {"frequency_cm-1": 300, "symmetry": "E", "area_percent_of_strongest": "<1", "kinetic_energy_and_motion": "O 91%; stretches La–O"}, {"frequency_cm-1": 431, "symmetry": "E", "area_percent_of_strongest": 66, "kinetic_energy_and_motion": "O 100%; stretches La–O"}, {"frequency_cm-1": 440, "symmetry": "A1", "area_percent_of_strongest": "<1", "kinetic_energy_and_motion": "O 90%; stretches La–O"}], "optical_modes_by_where_symmetry_allows_them": {"Raman": "2B1", "Raman and infrared": "5A1 + 7E"}, "mean_electronic_permittivity": 7.35}, "ground_state": {"method": "r²SCAN", "program": "dft", "energy_above_hull_meV_per_atom": 25, "magnetic_order": "none"}, "notes_on_the_results": {"notes": ["Its lines under 50 cm⁻¹ aren't counted among the strongest, in the shares or in the efficiencies. They lie close to the laser's own line, and their areas go nearly as the inverse square of an unsure frequency. As calculated, and in percent of the strongest line above 50 cm⁻¹, the area is 616 at 38 cm⁻¹.", "The line at 300 cm⁻¹ is 78% as strong as the strongest, so the calculation's error could make them change places.", "In the vibration at 100 cm⁻¹, with the largest move of an atom taken as 0.1 Å, the first-order changes of length include −0.05 to +0.05 Å for Cu–S (2.39 Å long) and −0.06 to +0.06 Å for Cu–Te (2.67 Å long).", "With a least direct gap of only 1.60 eV in r²SCAN, the Raman strengths are rough, and in our test a gap of 1.2 eV gave ZnO the wrong strongest line. They grow fast as a gap narrows, so any error in the gap shows in them, and a laser of 2.33 eV that is near the real gap, or above it, gives other strengths, by resonance.", "Polar modes are given at their transverse frequencies, with only the Raman area that is scattered within about 15 cm⁻¹ of those. Their longitudinal and oblique waves scatter at other frequencies, up to 536 cm⁻¹, and are left out of the lines, the total and the shares."]}, "run_times": {"this_property": ["r²SCAN DFPT Γ-point phonons, permittivity and Born charges with their ground state (8 atoms, 100 k-points, 324-point k-mesh for the density and further k-points of its own for the field's response): 37 s on 16 vCPUs (AMD EPYC).", "r²SCAN DFPT Raman tensors and χ⁽²⁾ with their ground state (8 atoms, 108 k-points, 605-point k-mesh for the density and further k-points of its own for the field's response): 4.5 min on 16 vCPUs (Intel Xeon).", "Together these used 81 vCPU-minutes."]}}